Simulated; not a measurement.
{"formula": "K4MnMo4O15", "space_group": "P-3", "property": "relaxed structure and formation energy", "method": {"name": "r²SCAN+U (U = 1.7 eV on Mn and 2.7 eV on Mo)", "program": "dft", "known_error": "On oxides and halides with a U in our tests, it missed measured formation enthalpies by 0.03 eV per atom and volumes by 1% on average. Its competing phases and elements may have used any of our builds. Put on one zero, their energies agreed within 0.13 meV per atom in nine of ten, but about one magnetic run in fifty ended in another state."}, "notes": ["A learned potential took the relaxation's first steps, and DFT finished it. No distortion of lower symmetry was looked for, except any that an order of spins or orbitals brings, so the crystal may be unstable against one.", "The hull is built from a list of measured and predicted phases of these elements, in the same method. Most of those were relaxed by a learned potential and then loosely by DFT, which in a few left the potential's cell as it was.", "The energies of the metals with a U, and of O₂, F₂ and Cl₂, each have a shift that is fitted to measured formation enthalpies.", "A label such as K1 counts that element's sites, in the structure's order.", "The formation energy is relative to bcc K, Mn's fitted energy, Mo's fitted energy and O₂'s fitted energy.", "Our list of phases has no other structure of this formula, so none was compared.", "In our tests on oxides of divalent Mn or Ni, the gap in r²SCAN with a U was mostly too narrow, by up to 1.8 eV.", "r²SCAN+U can choose the wrong magnetic order, or give one to a crystal that really has none."], "values": {"formation_energy_eV_per_atom": -2.147, "energy_above_hull_meV_per_atom": 0, "band_gap_eV": 3.12, "gap_is_direct": true, "least_direct_gap_eV": 3.12, "density_g_per_cm3": 3.64, "volume_Å3_per_atom": 15.86, "magnetic_order": "antiferromagnetic", "kind_of_order_is_decided_in_this_method": true, "net_moment_μB_per_formula_unit": 0.0, "dimensions_of_bonding": 3, "is_polar": false, "nearest_neighbours_Å": {"Mo–O": 1.74, "Mn–O": 2.12, "K–O": 2.64}, "neighbours": {"K1": "6 O at 2.79 Å [KO₆ octahedron, angles 87 to 93°]", "K2": "12 O (6 at 2.80 and 6 at 3.25 Å) [distorted KO₁₂ icosahedron]", "K3": "8 O at 2.64 to 3.24 Å [1 more O at 3.66 Å]", "Mn": "6 O (3 at 2.12 and 3 at 2.22 Å) [MnO₆ octahedron, angles 73 to 99°]", "Mo1": "6 O (3 at 1.74 and 3 at 2.22 Å) [MoO₆ octahedron, uneven bonds, angles 73 to 103°]", "Mo2": "4 O at 1.74 to 1.82 Å [MoO₄ tetrahedron]", "O1": "1 Mo at 1.75 Å and 4 K (2 at 2.79 to 2.87 and 2 at 3.24 to 3.25 Å)", "O2": "1 Mo at 1.74 Å and 2 K at 2.71 and 2.80 Å", "O3": "1 Mo at 1.79 Å, 1 Mn at 2.12 Å (Mo–O–Mn 142°) and 2 K at 2.83 and 2.97 Å", "O4": "1 Mo at 1.74 Å and 3 K (1 at 2.64, 1 at 2.77 and 1 at 2.85 Å)", "O5": "2 Mo at 1.82 and 2.22 Å and 1 Mn at 2.22 Å"}, "shortest_distances_of_other_pairs_Å": {"Mn–Mo": 3.23, "K–Mo": 3.54, "Mo–Mo": 3.79, "K–Mn": 3.8, "K–K": 3.86}, "lowest_mixture_of_other_formulas": [{"formula": "K2Mo2O7", "space_group": "P-1", "share_of_atoms": 0.458, "formation_energy_eV_per_atom": -2.135, "structure_is_from": "the Materials Project"}, {"formula": "K4MnMo3O12", "space_group": "P-1", "share_of_atoms": 0.278, "formation_energy_eV_per_atom": -2.165, "structure_is_from": "the Materials Project"}, {"formula": "K2Mn2Mo3O12", "space_group": "Pcca", "share_of_atoms": 0.264, "formation_energy_eV_per_atom": -2.121, "structure_is_from": "the Materials Project"}], "energy_above_that_mixture_meV_per_atom": -7}, "structure": {"cell": {"a": 10.374, "c": 8.169}, "sites": [["K", "1a", 0, 0, 0], ["K", "1b", 0, 0, 0.5], ["K", "6g", 0.0889, 0.3917, 0.1384], ["Mn", "2d", "1/3", "2/3", 0.464], ["Mo", "2d", "1/3", "2/3", 0.8599], ["Mo", "6g", 0.0178, 0.3406, 0.6391], ["O", "6g", 0.0085, 0.2172, 0.7916], ["O", "6g", 0.017, 0.2744, 0.4437], ["O", "6g", 0.1409, 0.6361, 0.3388], ["O", "6g", 0.1757, 0.6548, 0.9511], ["O", "6g", 0.1875, 0.519, 0.6622]], "relaxed_in": "r²SCAN+U (U = 1.7 eV on Mn and 2.7 eV on Mo)", "before_relaxation": {"source": "a calculated one from the Materials Project", "space_group": "P-3", "cell": {"a": 10.569, "c": 8.357}, "sites": [["K", "1a", 0, 0, 0], ["K", "1b", 0, 0, 0.5], ["K", "6g", 0.0883, 0.3931, 0.1403], ["Mn", "2d", "1/3", "2/3", 0.4666], ["Mo", "2d", "1/3", "2/3", 0.8578], ["Mo", "6g", 0.0171, 0.342, 0.6398], ["O", "6g", 0.0073, 0.2184, 0.7913], ["O", "6g", 0.0168, 0.2752, 0.4464], ["O", "6g", 0.1427, 0.6367, 0.3396], ["O", "6g", 0.1775, 0.6574, 0.9504], ["O", "6g", 0.1865, 0.5208, 0.6623]]}}, "notes_on_the_results": {"notes": ["The lowest orders that were compared lie within 1 meV per magnetic atom of each other, so in this method the crystal would order only below about 10 K, if at all, unless other pairs of spins couple more strongly.", "Through its 6 O, Mn shares a face with 1 Mo, and corners with 6 Mo. Through its 6 O, Mo1 shares a face with 1 Mn, and corners with 3 Mo (Mo–O–Mo 139°). Through its 4 O, Mo2 shares corners with 2 Mn and 1 Mo (Mo–O–Mo 139°). That count leaves out K.", "The relaxed crystal is itself among the listed phases, one from the Materials Project, and the Materials Project or the COD lists a sample in its space group.", "Occupations of the d shells' natural orbitals, out of 1 for each spin, with U = 1.7 eV on Mn and 2.7 eV on Mo: Mn, majority 0.99 × 3, 0.98 × 2 and minority 0.08 × 2, 0.03 × 3; Mo1, 0.42 × 2, 0.39 × 2, 0.37 in both spins; Mo2, 0.41 × 2, 0.39 × 3 in both spins.", "The band gap is direct, at a point near k = (0.63, −0.31, 0.19). The valence bands are as high at M, to within 0.01 eV. Here k is in the reciprocal axes of the conventional cell."]}, "run_times": {"relaxation_and_ground_state": ["The learned potential PET-OMat, first guess at the structure, which DFT may not use (48 atoms): 11 s on 4 vCPUs (AMD EPYC).", "r²SCAN+U single point, 2 runs (48 atoms, spin-polarised): 56 s (12 k-points) and 3.9 min (80 k-points) on 4 vCPUs (Intel Xeon).", "r²SCAN+U single point, 10 runs (spin-polarised, light settings): from 12 s (48 atoms, 12 k-points) to 61 s (96 atoms, 12 k-points) on 16 vCPUs (AMD EPYC), summing to 4.7 min.", "r²SCAN+U single point (48 atoms, 80 k-points, spin-polarised): 5 s on one H100 GPU.", "r²SCAN+U relaxation (48 atoms, 12 k-points, spin-polarised, 6 steps): 77 s on 4 vCPUs (Intel Xeon Platinum 8488C).", "r²SCAN+U single point with band energies, 3 runs (48 atoms, 80 k-points, spin-polarised): from 62 s (bands at 33 k-points) to 85 s (bands at 21 k-points) on 16 vCPUs, summing to 3.7 min.", "Together these used 2.6 vCPU-hours and 5 s of an H100."]}}